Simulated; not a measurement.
{"material": "amorphous P₁O₂.₁₄N₀.₂₄ on 4H-SiC", "family": "amorphous insulators on GaN and silicon carbide", "design": {"channel": "4H-SiC", "host": "P", "guest": null, "share": 0.4, "nitrogen": 0.1}, "what": "one periodic stack of amorphous P₁O₂.₁₄N₀.₂₄ and 4H-SiC(0001), with two interfaces", "formula": "C120H24N9O76P31Si120", "method": "Quenched from the melt with the learned potential PET-MAD, and partly relaxed in r²SCAN with the channel's inner planes held. The barriers use this stack's line-up, HSE06 edges for the channel, and dielectric-dependent PBE0 edges for the vibrating glass. The channel is two mirrored halves, whose backs are capped with hydrogen and face each other across a gap.", "check_against_measurements": {"summary": "Barriers for holes were compared with 18 photoemission values from three groups, mostly of simple oxides on GaN. A change of insulator within one group's values was 0.63 eV off, against 1.03 eV for predicting no change, but among the metal oxides alone it was hardly better than predicting no change. Barriers for electrons failed the same check (1.6 eV off, no better than no change), and oxynitrides, the interface's own dipole and the other properties are unchecked.", "properties": {"barrier for holes": {"bar": "missed, with an error in a change of 0.63 eV, where 0.5 was allowed and predicting no change gives 1.03", "least_change_taken_as_resolved": "0.65 eV"}}, "failed": {"barrier for electrons": "an error in a change of 1.63 eV, against a bar of 0.50 and 1.60 for predicting no change"}}, "known_limit": "Against 12 measured cases on GaN and SiC, ten of this method's conduction edges were within about 0.8 eV, as often high as low. MgO's was about 3 eV too low, and that of an oxide of Al and Ti 1.5 eV too high. So a change in the barrier for electrons between insulators was no better than predicting none.", "caveats": ["By our own rule, a cell is partly crystallised if its cations' strongest Bragg peak is over half a perfect crystal's. Glassy ones have 0.15 to 0.4 of it, and some lie between.", "The hybrid's gaps of these glasses can miss those of real films by about 2 eV either way. Silica's is 9.9 eV against a measured 8.9 (Afanas'ev and Stesmans, 2000), and MgO's barriers on GaN are 2.3 eV for holes and 0.1 for electrons, against a measured 1.2 and 2.8 (Supardan and colleagues, 2019)."], "quench_ps": 13.8, "partly_crystallised": false, "strongest_bragg_peak_of_the_cations": 0.24, "barriers_ev": {"electrons": 3.447, "holes": 2.092}, "r2scan_gap_at_one_k_point_ev": 2.149, "largest_force_left_ev_angstrom": 0.419, "structure_from_learned_potential": {"lattice_angstrom": [[9.228, 5.328, 0.0], [-9.228, 5.328, 0.0], [0.0, 0.0, 49.999]], "sites_fractional": [["Si", 0.9984, 0.496, 0.5477], ["Si", 0.1667, 0.8321, 0.5446], ["Si", 0.0065, 0.0019, 0.5457], ["Si", 0.1622, 0.3343, 0.5479], ["Si", 0.3349, 0.6685, 0.5483], ["Si", 0.3295, 0.1631, 0.5497], ["Si", 0.4945, 0.4986, 0.5515], ["Si", 0.67, 0.8379, 0.5476], ["Si", 0.4979, 0.9982, 0.5468], ["Si", 0.653, 0.3207, 0.5492], ["Si", 0.8343, 0.6712, 0.5493], ["Si", 0.837, 0.1722, 0.5469], ["C", 0.166, 0.6641, 0.5356], ["C", 0.3335, 0.001, 0.5343], ["C", 0.17, 0.1709, 0.5356], ["C", 0.3321, 0.5012, 0.5366], ["C", 0.5007, 0.8334, 0.5355], ["C", 0.4968, 0.3323, 0.5364], ["C", 0.6677, 0.6682, 0.5361], ["C", 0.8382, 0.0038, 0.5356], ["C", 0.6661, 0.1645, 0.5353], ["C", 0.8275, 0.4965, 0.5385], ["C", 0.9988, 0.8317, 0.534], ["C", 0.0, 0.3348, 0.5334], ["Si", 0.1667, 0.6655, 0.4975], ["Si", 0.3338, 0.001, 0.4971], ["Si", 0.1683, 0.1681, 0.4977], ["Si", 0.3336, 0.5002, 0.4983], ["Si", 0.4999, 0.833, 0.4976], ["Si", 0.4992, 0.3334, 0.4984], ["Si", 0.667, 0.6667, 0.4983], ["Si", 0.8343, 0.0007, 0.4975], ["Si", 0.6666, 0.1668, 0.4975], ["Si", 0.8313, 0.499, 0.4987], ["Si", 0.9988, 0.8326, 0.4969], ["Si", 0.0002, 0.3337, 0.4968], ["C", 0.1667, 0.5, 0.4853], ["C", 0.3333, 0.8333, 0.4853], ["C", 0.1667, 1.0, 0.4853], ["C", 0.3333, 0.3333, 0.4853], ["C", 0.5, 0.6667, 0.4853], ["C", 0.5, 0.1667, 0.4853], ["C", 0.6667, 0.5, 0.4853], ["C", 0.8333, 0.8333, 0.4853], ["C", 0.6667, 1.0, 0.4853], ["C", 0.8333, 0.3333, 0.4853], ["C", 0.0, 0.6667, 0.4853], ["C", 0.0, 0.1667, 0.4853], ["Si", 0.1667, 0.5, 0.4474], ["Si", 0.3333, 0.8333, 0.4474], ["Si", 0.1667, 1.0, 0.4474], ["Si", 0.3333, 0.3333, 0.4474], ["Si", 0.5, 0.6667, 0.4474], ["Si", 0.5, 0.1667, 0.4474], ["Si", 0.6667, 0.5, 0.4474], ["Si", 0.8333, 0.8333, 0.4474], ["Si", 0.6667, 1.0, 0.4474], ["Si", 0.8333, 0.3333, 0.4474], ["Si", 0.0, 0.6667, 0.4474], ["Si", 0.0, 0.1667, 0.4474], ["C", 0.1667, 0.6667, 0.4348], ["C", 0.3333, 0.0, 0.4348], ["C", 0.1667, 0.1667, 0.4348], ["C", 0.3333, 0.5, 0.4348], ["C", 0.5, 0.8333, 0.4348], ["C", 0.5, 0.3333, 0.4348], ["C", 0.6667, 0.6667, 0.4348], ["C", 0.8333, 0.0, 0.4348], ["C", 0.6667, 0.1667, 0.4348], ["C", 0.8333, 0.5, 0.4348], ["C", 0.0, 0.8333, 0.4348], ["C", 0.0, 0.3333, 0.4348], ["Si", 0.1667, 0.6667, 0.397], ["Si", 0.3333, 0.0, 0.397], ["Si", 0.1667, 0.1667, 0.397], ["Si", 0.3333, 0.5, 0.397], ["Si", 0.5, 0.8333, 0.397], ["Si", 0.5, 0.3333, 0.397], ["Si", 0.6667, 0.6667, 0.397], ["Si", 0.8333, 0.0, 0.397], ["Si", 0.6667, 0.1667, 0.397], ["Si", 0.8333, 0.5, 0.397], ["Si", 0.0, 0.8333, 0.397], ["Si", 0.0, 0.3333, 0.397], ["C", 1.0, 0.5, 0.3845], ["C", 0.1667, 0.8333, 0.3845], ["C", 0.0, 0.0, 0.3845], ["C", 0.1667, 0.3333, 0.3845], ["C", 0.3333, 0.6667, 0.3845], ["C", 0.3333, 0.1667, 0.3845], ["C", 0.5, 0.5, 0.3845], ["C", 0.6667, 0.8333, 0.3845], ["C", 0.5, 1.0, 0.3845], ["C", 0.6667, 0.3333, 0.3845], ["C", 0.8333, 0.6667, 0.3845], ["C", 0.8333, 0.1667, 0.3845], ["Si", 1.0, 0.5, 0.3467], ["Si", 0.1667, 0.8333, 0.3467], ["Si", 0.0, 0.0, 0.3467], ["Si", 0.1667, 0.3333, 0.3467], ["Si", 0.3333, 0.6667, 0.3467], ["Si", 0.3333, 0.1667, 0.3467], ["Si", 0.5, 0.5, 0.3467], ["Si", 0.6667, 0.8333, 0.3467], ["Si", 0.5, 1.0, 0.3467], ["Si", 0.6667, 0.3333, 0.3467], ["Si", 0.8333, 0.6667, 0.3467], ["Si", 0.8333, 0.1667, 0.3467], ["C", 0.1667, 0.6667, 0.334], ["C", 0.3333, 0.0, 0.334], ["C", 0.1667, 0.1667, 0.334], ["C", 0.3333, 0.5, 0.334], ["C", 0.5, 0.8333, 0.334], ["C", 0.5, 0.3333, 0.334], ["C", 0.6667, 0.6667, 0.334], ["C", 0.8333, 0.0, 0.334], ["C", 0.6667, 0.1667, 0.334], ["C", 0.8333, 0.5, 0.334], ["C", 0.0, 0.8333, 0.334], ["C", 0.0, 0.3333, 0.334], ["H", 0.1667, 0.6667, 0.3126], ["H", 0.3333, 0.0, 0.3126], ["H", 0.1667, 0.1667, 0.3126], ["H", 0.3333, 0.5, 0.3126], ["H", 0.5, 0.8333, 0.3126], ["H", 0.5, 0.3333, 0.3126], ["H", 0.6667, 0.6667, 0.3126], ["H", 0.8333, 0.0, 0.3126], ["H", 0.6667, 0.1667, 0.3126], ["H", 0.8333, 0.5, 0.3126], ["H", 0.0, 0.8333, 0.3126], ["H", 0.0, 0.3333, 0.3126], ["Si", 0.0113, 0.4996, 0.9988], ["Si", 0.1642, 0.8339, 0.0022], ["Si", 0.0012, 0.9986, 0.0017], ["Si", 0.1693, 0.3278, 0.9991], ["Si", 0.332, 0.6708, 0.0013], ["Si", 0.3394, 0.1657, 0.9994], ["Si", 0.4893, 0.4995, 0.9979], ["Si", 0.666, 0.8393, 0.9999], ["Si", 0.5037, 0.0027, 0.0004], ["Si", 0.6645, 0.3312, 0.0004], ["Si", 0.8345, 0.6673, 0.001], ["Si", 0.8321, 0.1657, 0.0006], ["C", 0.1652, 0.6682, 0.0134], ["C", 0.3347, 0.9983, 0.0125], ["C", 0.1698, 0.1616, 0.0127], ["C", 0.3298, 0.5019, 0.0128], ["C", 0.5004, 0.8352, 0.013], ["C", 0.4994, 0.337, 0.012], ["C", 0.6639, 0.6667, 0.01], ["C", 0.835, 0.0003, 0.0129], ["C", 0.6676, 0.168, 0.0138], ["C", 0.8371, 0.4991, 0.0103], ["C", 0.9978, 0.8318, 0.0145], ["C", 0.0011, 0.3304, 0.0118], ["Si", 0.166, 0.6665, 0.0509], ["Si", 0.3338, 0.9999, 0.0505], ["Si", 0.1677, 0.166, 0.0504], ["Si", 0.3327, 0.5001, 0.0502], ["Si", 0.5001, 0.8338, 0.0506], ["Si", 0.4992, 0.3342, 0.05], ["Si", 0.6655, 0.6664, 0.0497], ["Si", 0.8336, 0.0001, 0.0507], ["Si", 0.6668, 0.167, 0.0509], ["Si", 0.8344, 0.4996, 0.0498], ["Si", 0.9996, 0.8332, 0.0514], ["Si", 0.0003, 0.333, 0.05], ["C", 0.1667, 0.5, 0.0628], ["C", 0.3333, 0.8333, 0.0628], ["C", 0.1667, 1.0, 0.0628], ["C", 0.3333, 0.3333, 0.0628], ["C", 0.5, 0.6667, 0.0628], ["C", 0.5, 0.1667, 0.0628], ["C", 0.6667, 0.5, 0.0628], ["C", 0.8333, 0.8333, 0.0628], ["C", 0.6667, 1.0, 0.0628], ["C", 0.8333, 0.3333, 0.0628], ["C", 0.0, 0.6667, 0.0628], ["C", 0.0, 0.1667, 0.0628], ["Si", 0.1667, 0.5, 0.1007], ["Si", 0.3333, 0.8333, 0.1007], ["Si", 0.1667, 1.0, 0.1007], ["Si", 0.3333, 0.3333, 0.1007], ["Si", 0.5, 0.6667, 0.1007], ["Si", 0.5, 0.1667, 0.1007], ["Si", 0.6667, 0.5, 0.1007], ["Si", 0.8333, 0.8333, 0.1007], ["Si", 0.6667, 1.0, 0.1007], ["Si", 0.8333, 0.3333, 0.1007], ["Si", 0.0, 0.6667, 0.1007], ["Si", 0.0, 0.1667, 0.1007], ["C", 0.1667, 0.6667, 0.1133], ["C", 0.3333, 0.0, 0.1133], ["C", 0.1667, 0.1667, 0.1133], ["C", 0.3333, 0.5, 0.1133], ["C", 0.5, 0.8333, 0.1133], ["C", 0.5, 0.3333, 0.1133], ["C", 0.6667, 0.6667, 0.1133], ["C", 0.8333, 0.0, 0.1133], ["C", 0.6667, 0.1667, 0.1133], ["C", 0.8333, 0.5, 0.1133], ["C", 0.0, 0.8333, 0.1133], ["C", 0.0, 0.3333, 0.1133], ["Si", 0.1667, 0.6667, 0.1511], ["Si", 0.3333, 0.0, 0.1511], ["Si", 0.1667, 0.1667, 0.1511], ["Si", 0.3333, 0.5, 0.1511], ["Si", 0.5, 0.8333, 0.1511], ["Si", 0.5, 0.3333, 0.1511], ["Si", 0.6667, 0.6667, 0.1511], ["Si", 0.8333, 0.0, 0.1511], ["Si", 0.6667, 0.1667, 0.1511], ["Si", 0.8333, 0.5, 0.1511], ["Si", 0.0, 0.8333, 0.1511], ["Si", 0.0, 0.3333, 0.1511], ["C", 1.0, 0.5, 0.1636], ["C", 0.1667, 0.8333, 0.1636], ["C", 0.0, 0.0, 0.1636], ["C", 0.1667, 0.3333, 0.1636], ["C", 0.3333, 0.6667, 0.1636], ["C", 0.3333, 0.1667, 0.1636], ["C", 0.5, 0.5, 0.1636], ["C", 0.6667, 0.8333, 0.1636], ["C", 0.5, 1.0, 0.1636], ["C", 0.6667, 0.3333, 0.1636], ["C", 0.8333, 0.6667, 0.1636], ["C", 0.8333, 0.1667, 0.1636], ["Si", 1.0, 0.5, 0.2014], ["Si", 0.1667, 0.8333, 0.2014], ["Si", 0.0, 0.0, 0.2014], ["Si", 0.1667, 0.3333, 0.2014], ["Si", 0.3333, 0.6667, 0.2014], ["Si", 0.3333, 0.1667, 0.2014], ["Si", 0.5, 0.5, 0.2014], ["Si", 0.6667, 0.8333, 0.2014], ["Si", 0.5, 1.0, 0.2014], ["Si", 0.6667, 0.3333, 0.2014], ["Si", 0.8333, 0.6667, 0.2014], ["Si", 0.8333, 0.1667, 0.2014], ["C", 0.1667, 0.6667, 0.214], ["C", 0.3333, 0.0, 0.214], ["C", 0.1667, 0.1667, 0.214], ["C", 0.3333, 0.5, 0.214], ["C", 0.5, 0.8333, 0.214], ["C", 0.5, 0.3333, 0.214], ["C", 0.6667, 0.6667, 0.214], ["C", 0.8333, 0.0, 0.214], ["C", 0.6667, 0.1667, 0.214], ["C", 0.8333, 0.5, 0.214], ["C", 0.0, 0.8333, 0.214], ["C", 0.0, 0.3333, 0.214], ["H", 0.1667, 0.6667, 0.2354], ["H", 0.3333, 0.0, 0.2354], ["H", 0.1667, 0.1667, 0.2354], ["H", 0.3333, 0.5, 0.2354], ["H", 0.5, 0.8333, 0.2354], ["H", 0.5, 0.3333, 0.2354], ["H", 0.6667, 0.6667, 0.2354], ["H", 0.8333, 0.0, 0.2354], ["H", 0.6667, 0.1667, 0.2354], ["H", 0.8333, 0.5, 0.2354], ["H", 0.0, 0.8333, 0.2354], ["H", 0.0, 0.3333, 0.2354], ["P", 0.0222, 0.6351, 0.8653], ["O", 0.5965, 0.435, 0.7054], ["O", 0.1423, 0.2398, 0.8146], ["O", 0.5553, 0.5951, 0.5811], ["P", 0.2316, 0.3279, 0.7421], ["P", 0.8901, 0.394, 0.8537], ["N", 0.183, 0.3051, 0.9672], ["O", 0.3755, 0.1545, 0.9673], ["O", 0.6478, 0.2254, 0.6958], ["N", 0.0503, 0.8707, 0.6178], ["O", 0.461, 0.5007, 0.9656], ["O", 0.9945, 0.4171, 0.8291], ["O", 0.8237, 0.6172, 0.6302], ["O", 0.3707, 0.3861, 0.7271], ["P", 0.1057, 0.5752, 0.8158], ["O", 0.2347, 0.5816, 0.8049], ["O", 0.1227, 0.3266, 0.5801], ["O", 0.3537, 0.5189, 0.6155], ["O", 0.0418, 0.0025, 0.5781], ["P", 0.0193, 0.3999, 0.7518], ["O", 0.0103, 0.4881, 0.8771], ["O", 0.9858, 0.8247, 0.9275], ["N", 0.1635, 0.8563, 0.7092], ["N", 0.6116, 0.5864, 0.7464], ["O", 0.257, 0.0698, 0.7454], ["O", 0.1619, 0.0767, 0.6836], ["O", 0.748, 0.0302, 0.6225], ["P", 0.8866, 0.7542, 0.6124], ["O", 0.6956, 0.5989, 0.7983], ["P", 0.183, 0.26, 0.8464], ["P", 0.0067, 0.6528, 0.7683], ["O", 0.8941, 0.1073, 0.6914], ["O", 0.1051, 0.2046, 0.726], ["O", 0.0082, 0.0557, 0.7801], ["O", 0.5307, 0.1867, 0.9239], ["O", 0.8552, 0.0453, 0.7419], ["P", 0.4766, 0.125, 0.5961], ["O", 0.019, 0.5434, 0.7467], ["O", 0.2435, 0.2828, 0.7707], ["O", 0.0001, 0.4742, 0.5803], ["O", 0.5962, 0.2692, 0.5811], ["O", 0.2841, 0.4067, 0.8538], ["O", 0.6836, 0.4158, 0.6612], ["P", 0.9999, 0.8336, 0.9575], ["P", 0.1451, 0.9563, 0.5927], ["O", 0.0222, 0.1722, 0.8596], ["O", 0.9921, 0.3357, 0.6228], ["P", 0.6601, 0.5329, 0.645], ["O", 0.321, 0.6946, 0.969], ["O", 0.4918, 0.004, 0.5798], ["O", 0.5285, 0.7787, 0.6189], ["O", 0.2432, 0.0763, 0.7996], ["O", 0.9968, 0.9686, 0.9682], ["O", 0.9896, 0.9093, 0.7378], ["P", 0.673, 0.0129, 0.953], ["O", 0.9702, 0.3215, 0.7767], ["P", 0.2848, 0.127, 0.661], ["P", 0.9915, 0.3333, 0.5941], ["P", 0.9386, 0.1599, 0.718], ["O", 0.5413, 0.3094, 0.7513], ["O", 0.0294, 0.9847, 0.8904], ["O", 0.6873, 0.0112, 0.9244], ["O", 0.7712, 0.2504, 0.8581], ["O", 0.8107, 0.1433, 0.968], ["O", 0.6338, 0.629, 0.6617], ["O", 0.854, 0.6939, 0.5824], ["O", 0.8542, 0.2034, 0.5793], ["O", 0.2479, 0.9759, 0.9101], ["O", 0.2017, 0.1222, 0.8526], ["P", 0.4593, 0.4715, 0.6022], ["P", 0.0988, 0.8893, 0.9019], ["O", 0.2606, 0.5118, 0.9351], ["O", 0.2616, 0.1851, 0.6364], ["P", 0.1692, 0.1529, 0.7924], ["P", 0.911, 0.9544, 0.7574], ["O", 0.137, 0.6805, 0.842], ["O", 0.7781, 0.8103, 0.6176], ["P", 0.3629, 0.6728, 0.612], ["O", 0.1565, 0.8323, 0.5774], ["N", 0.5311, 0.0286, 0.9656], ["P", 0.5938, 0.3156, 0.6854], ["O", 0.1632, 0.6791, 0.9278], ["O", 0.8638, 0.6948, 0.9677], ["O", 0.9378, 0.9091, 0.8418], ["N", 0.5495, 0.4401, 0.622], ["O", 0.3779, 0.3629, 0.5792], ["N", 0.0368, 0.7557, 0.8827], ["N", 0.3109, 0.0988, 0.5852], ["P", 0.3094, 0.3976, 0.9472], ["O", 0.1373, 0.8374, 0.9687], ["O", 0.6597, 0.8724, 0.9677], ["P", 0.5168, 0.1718, 0.9525], ["P", 0.0294, 0.0232, 0.8603], ["O", 0.346, 0.6835, 0.5808], ["P", 0.6893, 0.8895, 0.6104], ["P", 0.1966, 0.6013, 0.9477], ["O", 0.1861, 0.4468, 0.7442], ["P", 0.1591, 0.9228, 0.7362], ["O", 0.4906, 0.1198, 0.6248], ["O", 0.2616, 0.6936, 0.6277], ["O", 0.349, 0.3385, 0.9247], ["O", 0.1327, 0.8047, 0.7595], ["O", 0.0569, 0.5075, 0.9667], ["O", 0.7815, 0.825, 0.7698], ["P", 0.1225, 0.9035, 0.6818], ["O", 0.2643, 0.9671, 0.6615], ["O", 0.8682, 0.5354, 0.8506], ["N", 0.0072, 0.6124, 0.7973], ["O", 0.646, 0.3107, 0.9678], ["P", 0.5473, 0.4268, 0.7356], ["O", 0.4285, 0.2368, 0.6764], ["O", 0.9357, 0.3022, 0.7264], ["P", 0.7192, 0.6423, 0.7705], ["O", 0.8659, 0.6454, 0.7583], ["O", 0.9792, 0.8065, 0.6711], ["O", 0.6858, 0.8819, 0.5792]]}, "structure_after_r2scan": {"lattice_angstrom": [[9.228, 5.328, 0.0], [-9.228, 5.328, 0.0], [0.0, 0.0, 49.999]], "sites_fractional": [["Si", 0.997, 0.4959, 0.5479], ["Si", 0.1675, 0.8316, 0.5449], ["Si", 0.0072, 0.0001, 0.5467], ["Si", 0.1597, 0.333, 0.548], ["Si", 0.3347, 0.6662, 0.5482], ["Si", 0.331, 0.1797, 0.5548], ["Si", 0.5048, 0.5079, 0.5468], ["Si", 0.6697, 0.8378, 0.5475], ["Si", 0.4963, 0.996, 0.547], ["Si", 0.6503, 0.3177, 0.5493], ["Si", 0.8348, 0.6697, 0.5492], ["Si", 0.8353, 0.1713, 0.547], ["C", 0.1661, 0.6629, 0.5356], ["C", 0.3336, 0.0035, 0.5356], ["C", 0.1686, 0.1707, 0.5365], ["C", 0.3318, 0.4994, 0.5362], ["C", 0.5001, 0.8319, 0.5355], ["C", 0.4971, 0.3352, 0.5363], ["C", 0.6716, 0.6726, 0.5352], ["C", 0.8382, 0.0032, 0.5363], ["C", 0.6648, 0.1629, 0.5352], ["C", 0.8261, 0.4952, 0.5385], ["C", 0.9986, 0.8306, 0.5341], ["C", 0.9984, 0.3346, 0.5335], ["Si", 0.1668, 0.6654, 0.4977], ["Si", 0.3338, 0.0018, 0.4982], ["Si", 0.1685, 0.1676, 0.4983], ["Si", 0.3324, 0.4995, 0.498], ["Si", 0.4996, 0.8329, 0.4976], ["Si", 0.4987, 0.3323, 0.4983], ["Si", 0.6682, 0.668, 0.4977], ["Si", 0.8347, 0.0009, 0.4979], ["Si", 0.6663, 0.1664, 0.4976], ["Si", 0.831, 0.4986, 0.4987], ["Si", 0.999, 0.8327, 0.4971], ["Si", 0.9998, 0.3335, 0.497], ["C", 0.1667, 0.5, 0.4853], ["C", 0.3333, 0.8333, 0.4853], ["C", 0.1667, 1.0, 0.4853], ["C", 0.3333, 0.3333, 0.4853], ["C", 0.5, 0.6667, 0.4853], ["C", 0.5, 0.1667, 0.4853], ["C", 0.6667, 0.5, 0.4853], ["C", 0.8333, 0.8333, 0.4853], ["C", 0.6667, 1.0, 0.4853], ["C", 0.8333, 0.3333, 0.4853], ["C", 0.0, 0.6667, 0.4853], ["C", 0.0, 0.1667, 0.4853], ["Si", 0.1667, 0.5, 0.4474], ["Si", 0.3333, 0.8333, 0.4474], ["Si", 0.1667, 1.0, 0.4474], ["Si", 0.3333, 0.3333, 0.4474], ["Si", 0.5, 0.6667, 0.4474], ["Si", 0.5, 0.1667, 0.4474], ["Si", 0.6667, 0.5, 0.4474], ["Si", 0.8333, 0.8333, 0.4474], ["Si", 0.6667, 1.0, 0.4474], ["Si", 0.8333, 0.3333, 0.4474], ["Si", 0.0, 0.6667, 0.4474], ["Si", 0.0, 0.1667, 0.4474], ["C", 0.1667, 0.6667, 0.4348], ["C", 0.3333, 0.0, 0.4348], ["C", 0.1667, 0.1667, 0.4348], ["C", 0.3333, 0.5, 0.4348], ["C", 0.5, 0.8333, 0.4348], ["C", 0.5, 0.3333, 0.4348], ["C", 0.6667, 0.6667, 0.4348], ["C", 0.8333, 0.0, 0.4348], ["C", 0.6667, 0.1667, 0.4348], ["C", 0.8333, 0.5, 0.4348], ["C", 0.0, 0.8333, 0.4348], ["C", 0.0, 0.3333, 0.4348], ["Si", 0.1667, 0.6667, 0.397], ["Si", 0.3333, 0.0, 0.397], ["Si", 0.1667, 0.1667, 0.397], ["Si", 0.3333, 0.5, 0.397], ["Si", 0.5, 0.8333, 0.397], ["Si", 0.5, 0.3333, 0.397], ["Si", 0.6667, 0.6667, 0.397], ["Si", 0.8333, 0.0, 0.397], ["Si", 0.6667, 0.1667, 0.397], ["Si", 0.8333, 0.5, 0.397], ["Si", 0.0, 0.8333, 0.397], ["Si", 0.0, 0.3333, 0.397], ["C", 1.0, 0.5, 0.3845], ["C", 0.1667, 0.8333, 0.3845], ["C", 0.0, 0.0, 0.3845], ["C", 0.1667, 0.3333, 0.3845], ["C", 0.3333, 0.6667, 0.3845], ["C", 0.3333, 0.1667, 0.3845], ["C", 0.5, 0.5, 0.3845], ["C", 0.6667, 0.8333, 0.3845], ["C", 0.5, 1.0, 0.3845], ["C", 0.6667, 0.3333, 0.3845], ["C", 0.8333, 0.6667, 0.3845], ["C", 0.8333, 0.1667, 0.3845], ["Si", 1.0, 0.5, 0.3467], ["Si", 0.1667, 0.8333, 0.3467], ["Si", 0.0, 0.0, 0.3467], ["Si", 0.1667, 0.3333, 0.3467], ["Si", 0.3333, 0.6667, 0.3467], ["Si", 0.3333, 0.1667, 0.3467], ["Si", 0.5, 0.5, 0.3467], ["Si", 0.6667, 0.8333, 0.3467], ["Si", 0.5, 1.0, 0.3467], ["Si", 0.6667, 0.3333, 0.3467], ["Si", 0.8333, 0.6667, 0.3467], ["Si", 0.8333, 0.1667, 0.3467], ["C", 0.1667, 0.6667, 0.334], ["C", 0.3333, 0.0, 0.334], ["C", 0.1667, 0.1667, 0.334], ["C", 0.3333, 0.5, 0.334], ["C", 0.5, 0.8333, 0.334], ["C", 0.5, 0.3333, 0.334], ["C", 0.6667, 0.6667, 0.334], ["C", 0.8333, 0.0, 0.334], ["C", 0.6667, 0.1667, 0.334], ["C", 0.8333, 0.5, 0.334], ["C", 0.0, 0.8333, 0.334], ["C", 0.0, 0.3333, 0.334], ["H", 0.1667, 0.6667, 0.3126], ["H", 0.3333, 0.0, 0.3126], ["H", 0.1667, 0.1667, 0.3126], ["H", 0.3333, 0.5, 0.3126], ["H", 0.5, 0.8333, 0.3126], ["H", 0.5, 0.3333, 0.3126], ["H", 0.6667, 0.6667, 0.3126], ["H", 0.8333, 0.0, 0.3126], ["H", 0.6667, 0.1667, 0.3126], ["H", 0.8333, 0.5, 0.3126], ["H", 0.0, 0.8333, 0.3126], ["H", 0.0, 0.3333, 0.3126], ["Si", 0.0115, 0.4999, 0.9987], ["Si", 0.1634, 0.8335, 0.0019], ["Si", 0.0003, 0.9978, 0.0015], ["Si", 0.171, 0.3277, 0.9987], ["Si", 0.3322, 0.6706, 0.0015], ["Si", 0.3393, 0.1667, 0.9991], ["Si", 0.4904, 0.5007, 0.9981], ["Si", 0.6655, 0.8384, 1.0], ["Si", 0.5032, 0.0022, 0.0003], ["Si", 0.6649, 0.3314, 0.0002], ["Si", 0.8337, 0.6667, 0.0008], ["Si", 0.832, 0.1654, 0.0005], ["C", 0.1653, 0.6683, 0.0134], ["C", 0.3338, 0.9983, 0.0123], ["C", 0.1685, 0.161, 0.0125], ["C", 0.3301, 0.5018, 0.013], ["C", 0.5002, 0.8349, 0.0131], ["C", 0.4999, 0.3376, 0.012], ["C", 0.6644, 0.6669, 0.0102], ["C", 0.8347, 0.0001, 0.0128], ["C", 0.6677, 0.1681, 0.0137], ["C", 0.8373, 0.4991, 0.0102], ["C", 0.9973, 0.8314, 0.0144], ["C", 0.0015, 0.3304, 0.0114], ["Si", 0.166, 0.6665, 0.0508], ["Si", 0.3335, 0.9996, 0.0503], ["Si", 0.1673, 0.1654, 0.0502], ["Si", 0.3326, 0.5, 0.0502], ["Si", 0.5, 0.8337, 0.0506], ["Si", 0.4992, 0.3341, 0.0498], ["Si", 0.6655, 0.6665, 0.0496], ["Si", 0.8338, 0.0001, 0.0505], ["Si", 0.6668, 0.1669, 0.0507], ["Si", 0.8344, 0.4994, 0.0496], ["Si", 0.9995, 0.8331, 0.0513], ["Si", 0.0003, 0.3328, 0.0497], ["C", 0.1667, 0.5, 0.0628], ["C", 0.3333, 0.8333, 0.0628], ["C", 0.1667, 1.0, 0.0628], ["C", 0.3333, 0.3333, 0.0628], ["C", 0.5, 0.6667, 0.0628], ["C", 0.5, 0.1667, 0.0628], ["C", 0.6667, 0.5, 0.0628], ["C", 0.8333, 0.8333, 0.0628], ["C", 0.6667, 1.0, 0.0628], ["C", 0.8333, 0.3333, 0.0628], ["C", 0.0, 0.6667, 0.0628], ["C", 0.0, 0.1667, 0.0628], ["Si", 0.1667, 0.5, 0.1007], ["Si", 0.3333, 0.8333, 0.1007], ["Si", 0.1667, 1.0, 0.1007], ["Si", 0.3333, 0.3333, 0.1007], ["Si", 0.5, 0.6667, 0.1007], ["Si", 0.5, 0.1667, 0.1007], ["Si", 0.6667, 0.5, 0.1007], ["Si", 0.8333, 0.8333, 0.1007], ["Si", 0.6667, 1.0, 0.1007], ["Si", 0.8333, 0.3333, 0.1007], ["Si", 0.0, 0.6667, 0.1007], ["Si", 0.0, 0.1667, 0.1007], ["C", 0.1667, 0.6667, 0.1133], ["C", 0.3333, 0.0, 0.1133], ["C", 0.1667, 0.1667, 0.1133], ["C", 0.3333, 0.5, 0.1133], ["C", 0.5, 0.8333, 0.1133], ["C", 0.5, 0.3333, 0.1133], ["C", 0.6667, 0.6667, 0.1133], ["C", 0.8333, 0.0, 0.1133], ["C", 0.6667, 0.1667, 0.1133], ["C", 0.8333, 0.5, 0.1133], ["C", 0.0, 0.8333, 0.1133], ["C", 0.0, 0.3333, 0.1133], ["Si", 0.1667, 0.6667, 0.1511], ["Si", 0.3333, 0.0, 0.1511], ["Si", 0.1667, 0.1667, 0.1511], ["Si", 0.3333, 0.5, 0.1511], ["Si", 0.5, 0.8333, 0.1511], ["Si", 0.5, 0.3333, 0.1511], ["Si", 0.6667, 0.6667, 0.1511], ["Si", 0.8333, 0.0, 0.1511], ["Si", 0.6667, 0.1667, 0.1511], ["Si", 0.8333, 0.5, 0.1511], ["Si", 0.0, 0.8333, 0.1511], ["Si", 0.0, 0.3333, 0.1511], ["C", 1.0, 0.5, 0.1636], ["C", 0.1667, 0.8333, 0.1636], ["C", 0.0, 0.0, 0.1636], ["C", 0.1667, 0.3333, 0.1636], ["C", 0.3333, 0.6667, 0.1636], ["C", 0.3333, 0.1667, 0.1636], ["C", 0.5, 0.5, 0.1636], ["C", 0.6667, 0.8333, 0.1636], ["C", 0.5, 1.0, 0.1636], ["C", 0.6667, 0.3333, 0.1636], ["C", 0.8333, 0.6667, 0.1636], ["C", 0.8333, 0.1667, 0.1636], ["Si", 1.0, 0.5, 0.2014], ["Si", 0.1667, 0.8333, 0.2014], ["Si", 0.0, 0.0, 0.2014], ["Si", 0.1667, 0.3333, 0.2014], ["Si", 0.3333, 0.6667, 0.2014], ["Si", 0.3333, 0.1667, 0.2014], ["Si", 0.5, 0.5, 0.2014], ["Si", 0.6667, 0.8333, 0.2014], ["Si", 0.5, 1.0, 0.2014], ["Si", 0.6667, 0.3333, 0.2014], ["Si", 0.8333, 0.6667, 0.2014], ["Si", 0.8333, 0.1667, 0.2014], ["C", 0.1667, 0.6667, 0.214], ["C", 0.3333, 0.0, 0.214], ["C", 0.1667, 0.1667, 0.214], ["C", 0.3333, 0.5, 0.214], ["C", 0.5, 0.8333, 0.214], ["C", 0.5, 0.3333, 0.214], ["C", 0.6667, 0.6667, 0.214], ["C", 0.8333, 0.0, 0.214], ["C", 0.6667, 0.1667, 0.214], ["C", 0.8333, 0.5, 0.214], ["C", 0.0, 0.8333, 0.214], ["C", 0.0, 0.3333, 0.214], ["H", 0.1667, 0.6667, 0.2354], ["H", 0.3333, 0.0, 0.2354], ["H", 0.1667, 0.1667, 0.2354], ["H", 0.3333, 0.5, 0.2354], ["H", 0.5, 0.8333, 0.2354], ["H", 0.5, 0.3333, 0.2354], ["H", 0.6667, 0.6667, 0.2354], ["H", 0.8333, 0.0, 0.2354], ["H", 0.6667, 0.1667, 0.2354], ["H", 0.8333, 0.5, 0.2354], ["H", 0.0, 0.8333, 0.2354], ["H", 0.0, 0.3333, 0.2354], ["P", 0.0685, 0.6847, 0.8672], ["O", 0.5971, 0.4329, 0.7043], ["O", 0.1466, 0.2584, 0.8144], ["O", 0.5377, 0.5514, 0.5791], ["P", 0.2513, 0.359, 0.7429], ["P", 0.9105, 0.4438, 0.8586], ["N", 0.1963, 0.3068, 0.9671], ["O", 0.3801, 0.1565, 0.9673], ["O", 0.626, 0.2074, 0.6966], ["N", 0.0418, 0.8518, 0.6185], ["O", 0.4669, 0.5096, 0.9657], ["O", 0.9954, 0.4472, 0.832], ["O", 0.8103, 0.5948, 0.6292], ["O", 0.3908, 0.4193, 0.7281], ["P", 0.1156, 0.5961, 0.8172], ["O", 0.2332, 0.585, 0.8049], ["O", 0.1176, 0.3274, 0.5801], ["O", 0.3445, 0.491, 0.6131], ["O", 0.0436, 0.9951, 0.579], ["P", 0.0383, 0.4296, 0.7531], ["O", 0.0453, 0.535, 0.8796], ["O", 0.9811, 0.8178, 0.9265], ["N", 0.1751, 0.8578, 0.7115], ["N", 0.6437, 0.6174, 0.7411], ["O", 0.2812, 0.0935, 0.7434], ["O", 0.1438, 0.0505, 0.6831], ["O", 0.731, 0.0108, 0.6222], ["P", 0.8782, 0.7376, 0.6128], ["O", 0.6894, 0.6274, 0.7949], ["P", 0.1638, 0.2682, 0.8467], ["P", 0.0246, 0.6828, 0.7702], ["O", 0.9286, 0.1597, 0.6891], ["O", 0.1282, 0.2392, 0.7256], ["O", 0.0187, 0.083, 0.7783], ["O", 0.5351, 0.1861, 0.9238], ["O", 0.8757, 0.075, 0.7385], ["P", 0.4739, 0.1087, 0.5971], ["O", 0.0406, 0.5751, 0.7488], ["O", 0.2589, 0.3043, 0.7709], ["O", 0.9941, 0.4725, 0.5807], ["O", 0.5812, 0.2543, 0.5803], ["O", 0.2401, 0.4145, 0.8565], ["O", 0.6678, 0.3921, 0.6604], ["P", 0.9963, 0.8304, 0.9569], ["P", 0.1389, 0.939, 0.5939], ["O", 0.9994, 0.1565, 0.8567], ["O", 0.9849, 0.3307, 0.623], ["P", 0.6443, 0.5059, 0.6431], ["O", 0.3232, 0.6955, 0.9692], ["O", 0.4961, 0.9939, 0.5802], ["O", 0.522, 0.7504, 0.6193], ["O", 0.2453, 0.0921, 0.7992], ["O", 0.9932, 0.9653, 0.9678], ["O", 0.0121, 0.9382, 0.7367], ["P", 0.673, 0.0108, 0.953], ["O", 0.9818, 0.3443, 0.7771], ["P", 0.2747, 0.1132, 0.662], ["P", 0.9858, 0.3317, 0.5943], ["P", 0.9648, 0.2002, 0.7164], ["O", 0.5596, 0.3422, 0.753], ["O", 0.0305, 0.9964, 0.891], ["O", 0.6867, 0.0075, 0.9243], ["O", 0.7873, 0.3072, 0.8656], ["O", 0.8111, 0.1411, 0.9677], ["O", 0.614, 0.6019, 0.659], ["O", 0.8445, 0.6865, 0.5824], ["O", 0.8493, 0.201, 0.5795], ["O", 0.2378, 0.0207, 0.9211], ["O", 0.2059, 0.1469, 0.8539], ["P", 0.44, 0.4306, 0.6002], ["P", 0.1143, 0.9217, 0.9053], ["O", 0.2619, 0.5136, 0.9352], ["O", 0.2516, 0.1683, 0.637], ["P", 0.1768, 0.174, 0.7921], ["P", 0.928, 0.9835, 0.7547], ["O", 0.1684, 0.7114, 0.8421], ["O", 0.775, 0.7984, 0.6193], ["P", 0.3574, 0.647, 0.6117], ["O", 0.1447, 0.8153, 0.5774], ["N", 0.5326, 0.0284, 0.9655], ["P", 0.5798, 0.3031, 0.6857], ["O", 0.1703, 0.6867, 0.9283], ["O", 0.8603, 0.6923, 0.9674], ["O", 0.9636, 0.9039, 0.8422], ["N", 0.537, 0.4097, 0.6201], ["O", 0.341, 0.3095, 0.5807], ["N", 0.1203, 0.8209, 0.8833], ["N", 0.3063, 0.0734, 0.5878], ["P", 0.3194, 0.4057, 0.947], ["O", 0.133, 0.8339, 0.9686], ["O", 0.6589, 0.8706, 0.9677], ["P", 0.5197, 0.1722, 0.9524], ["P", 0.0357, 0.0263, 0.8601], ["O", 0.3462, 0.6718, 0.5809], ["P", 0.6805, 0.8694, 0.611], ["P", 0.1998, 0.6045, 0.9479], ["O", 0.2061, 0.4771, 0.7462], ["P", 0.179, 0.9434, 0.7366], ["O", 0.4987, 0.1095, 0.6255], ["O", 0.2551, 0.6621, 0.6282], ["O", 0.3632, 0.353, 0.9241], ["O", 0.1506, 0.8365, 0.7621], ["O", 0.0594, 0.5091, 0.9666], ["O", 0.7949, 0.8543, 0.7663], ["P", 0.1277, 0.8849, 0.6829], ["O", 0.2709, 0.9607, 0.6628], ["O", 0.9047, 0.5946, 0.8555], ["N", 0.0206, 0.6414, 0.7992], ["O", 0.6483, 0.3111, 0.9676], ["P", 0.5651, 0.4504, 0.7346], ["O", 0.4119, 0.2314, 0.6781], ["O", 0.96, 0.3389, 0.7265], ["P", 0.7336, 0.6726, 0.7677], ["O", 0.8862, 0.6771, 0.7596], ["O", 0.9936, 0.7693, 0.6719], ["O", 0.6781, 0.8548, 0.5799]]}, "definitions": "The barrier for holes is the channel's valence edge less the insulator's, and that for electrons is the insulator's conduction edge less the channel's. By our own rule, the glass's valence edge passes over one filled level for every 20 anions, which in oxides usually puts it 0.2 to 0.7 eV under the highest, and with nitrogen can put it further. Its conduction edge passes over up to as many empty levels that are spread over fewer than ten atoms.", "run_times": ["r²SCAN and HSE06 on the channel's crystal (8 atoms): 8 s on 16 vCPUs (Intel Xeon).", "melt, quench and vibrations of the glass with PET-MAD, 6 runs (115 atoms): 1,892 to 2,780 s each on 4 vCPUs (AMD EPYC).", "r²SCAN relaxation of the glass in the DFT code, 4 runs (115 atoms): 360 to 850 s each on 16 vCPUs (AMD EPYC, Intel Xeon).", "levels of the glass in the DFT code, once with HSE06 and twice with dielectric-dependent PBE0, 4 runs (115 atoms): 270 to 405 s each on 16 vCPUs (AMD EPYC).", "r²SCAN relaxation of the glass in the DFT code, with no result, 2 runs: 661 to 1,967 s each on 16 vCPUs (AMD EPYC).", "melt and quench of the insulator on the channel with PET-MAD, 10 runs (284 atoms): 868 to 2,137 s each on 16 vCPUs (AMD EPYC, Intel Xeon).", "r²SCAN relaxation of the stack in the DFT code, 10 runs (380 atoms): 439 to 1,037 s each on 16 vCPUs (Intel Xeon)."]}